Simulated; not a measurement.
{"material": "amorphous Nb₆₅La₁₈Bi₁₂Si₅ oxide", "nominal_atomic_percent": {"Bi": 3.78, "La": 5.67, "Nb": 20.47, "O": 68.5, "Si": 1.57}, "how_its_cells_were_made": "The learned potential PET-MAD-S 1.6 cooled 6 melts of about 100 atoms (starting temperature 3500 to 4100 K) at 78 to 90 K/ps, with its pressure corrected to DFT's, to 45% of their starting temperature, and then to 300 K in a few ps. VASP, in r²SCAN+rVV10 without spin, then relaxed each glass's atoms and volume at 0 K. Springs kept the hot anions from pairing. So fast a quench leaves more disorder than a real glass has, and the composition may really crystallise or unmix.", "cell": "Number 2 of 6. One cell's values scatter about the glass's.", "atoms_in_the_cell": {"Bi": 4, "La": 5, "Nb": 21, "O": 70, "Si": 2}, "structure": {"method": "A learned potential's quench, last relaxed in r²SCAN+rVV10 by our DFT code.", "cubic_cell_side_angstrom": 11.51, "positions_angstrom": {"Bi": [[4.33, 2.61, 2.22], [0.06, 4.64, 9.45], [2.11, 3.43, 4.84], [3.61, 3.96, 9.82]], "La": [[5.52, 7.84, 9.23], [11.42, 0.74, 2.58], [6.45, 4.56, 7.47], [1.91, 7.43, 3.28], [2.5, 9.94, 9.05]], "Nb": [[1.98, 7.05, 11.26], [0.13, 9.35, 0.74], [8.31, 9.59, 10.71], [11.02, 7.89, 8.6], [0.21, 10.32, 5.38], [10.61, 6.87, 5.59], [5.31, 5.37, 3.53], [2.77, 6.6, 7.49], [8.33, 1.77, 9.8], [8.33, 6.33, 10.73], [1.38, 3.91, 1.41], [5.04, 0.44, 10.5], [10.54, 0.11, 8.58], [8.51, 6.99, 2.98], [4.52, 1.45, 7.04], [1.24, 1.19, 10.73], [3.64, 9.81, 5.86], [7.44, 0.89, 1.7], [10.67, 4.54, 3.35], [8.16, 10.47, 4.0], [7.97, 8.43, 6.9]], "O": [[6.45, 1.88, 6.74], [8.51, 8.82, 2.93], [4.51, 3.2, 7.9], [1.77, 2.82, 9.84], [4.01, 6.57, 3.68], [9.05, 0.24, 2.46], [0.92, 0.34, 9.02], [1.41, 5.07, 11.27], [10.16, 10.43, 4.37], [9.92, 8.59, 6.93], [7.34, 9.33, 5.38], [10.97, 2.79, 3.78], [8.19, 1.9, 0.2], [1.3, 8.0, 7.9], [8.48, 2.86, 5.53], [10.92, 11.35, 6.77], [4.83, 11.22, 5.97], [0.56, 9.8, 2.43], [6.49, 4.33, 4.88], [7.65, 10.74, 0.4], [8.7, 4.58, 3.49], [8.43, 6.46, 1.19], [4.53, 5.95, 7.85], [3.19, 3.68, 0.8], [7.26, 2.37, 3.07], [6.97, 6.94, 7.27], [0.55, 7.49, 1.13], [8.12, 0.32, 5.33], [3.15, 7.36, 9.75], [9.52, 5.02, 10.45], [1.63, 9.06, 11.05], [1.92, 5.15, 8.32], [11.24, 5.14, 5.2], [4.04, 3.84, 4.08], [6.75, 6.65, 3.49], [7.74, 3.27, 9.06], [7.11, 8.19, 10.98], [2.06, 2.47, 2.87], [0.19, 6.78, 9.97], [9.2, 7.65, 9.57], [1.1, 0.03, 4.44], [10.43, 6.65, 3.39], [6.82, 5.78, 9.83], [8.87, 1.23, 7.71], [3.14, 1.82, 5.91], [1.32, 4.95, 3.04], [0.6, 2.27, 0.75], [3.97, 0.5, 8.52], [5.66, 0.76, 0.82], [4.6, 2.26, 10.48], [0.16, 11.29, 0.21], [10.94, 4.44, 1.51], [6.69, 0.7, 9.64], [5.49, 4.48, 1.94], [1.99, 10.32, 6.59], [9.8, 9.11, 0.25], [0.33, 8.3, 5.1], [10.38, 1.77, 9.66], [6.71, 11.09, 3.03], [11.08, 9.74, 9.07], [3.96, 8.55, 7.28], [8.79, 7.01, 5.25], [3.12, 6.89, 1.1], [2.83, 0.41, 11.06], [9.03, 11.13, 9.66], [10.7, 6.27, 7.47], [2.36, 6.32, 5.77], [4.69, 10.1, 10.12], [7.4, 9.34, 8.42], [3.22, 9.2, 4.23]], "Si": [[7.71, 3.47, 4.21], [8.0, 1.52, 6.37]]}}, "density": {"method": "The volume that VASP's r²SCAN+rVV10 gave after the learned potential's quench.", "known_error": "It was 4% from the measured density (root mean square) in 45 oxide glasses and dense films.", "g_per_cm3": 5.07}, "thermal_conductivity": {"method": "Calculated by the harmonic theory of Allen and Feldman, in r²SCAN+rVV10 without spin, by our plane-wave PAW DFT code. That relaxed the cell's atoms again at its volume, to 0.003 eV/Å, and found its force constants by perturbation theory, at 500 eV and Γ. They were interpolated to 4×4×4 wavevectors, with the long-ranged forces of the Born charges. A mode's diffusivity sums its couplings to the others by the heat flux, and we gave that sum's delta function a Gaussian's standard deviation of 1 meV, which is four spacings of the lower half of the modes. The modes have Bose–Einstein statistics, and the structure is frozen at every temperature. Anharmonicity, the long free paths of sound waves, any electrons' heat and a film's interfaces are left out.", "known_error": "It usually reads low, and it failed its check on films. For about 55 bulk oxide glasses at room temperature, it gave a median 0.8 of the measured value, and 0.65 to 1.1 for eight in ten. About a quarter of those were measured as diffusivities, which we multiplied by our own heat capacities. For 19 oxide and nitride films the median was 0.8 too, but that range was 0.5 to 1.6, and it predicted the changes between one laboratory's films no better than assuming none. In–Zn and In–Ga–Zn oxides read 0.45 to 0.75, and no oxide of Hf or Zr could be checked. Other temperatures are nearly unchecked, and the cold values can be much lower still, as Si₃N₄'s was at 100 K.", "at_300_k_w_per_m_k": 0.662, "along_x_y_and_z_at_300_k_w_per_m_k": [0.627, 0.655, 0.704], "by_temperature_w_per_m_k": {"100 K": 0.345, "150 K": 0.466, "200 K": 0.553, "250 K": 0.616, "300 K": 0.662, "400 K": 0.722, "500 K": 0.758, "600 K": 0.779}}, "dielectric_response": {"method": "Perturbation theory in r²SCAN+rVV10 by our DFT code, on a shifted 2×2×2 mesh, with the ions' part from the harmonic modes at Γ. One soft mode can dominate that part in a cell.", "known_error": "These weren't themselves checked against measurements. In 356 oxide cells both constants were a median 2% above those of a method in VASP, whose static constant erred by about 25% against measured oxides. That one was 1.6 to 1.8 times too high for five of nine films with much La or Zr, and only 0.4 to 0.6 of the four highest measured constants, those of Nb₂O₅, SrTa₂O₆, LaLuO₃ and a bismuth borate.", "electronic_dielectric_constant": 4.31, "static_dielectric_constant": 22.2, "mean_born_charges_e": {"Bi": 4.27, "La": 4.58, "Nb": 5.8, "O": -2.43, "Si": 4.04}}, "run_times": ["r²SCAN+rVV10 relaxation, perturbation theory with a field and Allen–Feldman sums in our DFT code (102 atoms): 715 s on 16 vCPUs (AMD EPYC)."]}